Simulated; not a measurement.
{"formula": "Gd2W3O12", "space_group": "C2/c", "property": "refractive index and optical absorption", "method": {"name": "r²SCAN by independent particles, moved to HSE06's gap, without excitons, local fields, phonons or spin–orbit coupling", "program": "dft", "known_error": "We have no test on magnets, and in our tests on 54 other crystals with direct gaps over 1.2 eV, it missed the refractive index measured below the gap by 3% on average."}, "notes": ["In a magnet one shift for all transitions is crude, and those within an ion's own shell, which colour many such crystals, are missing. If p, d or f levels of W form a band edge, spin–orbit coupling mixes them, which can brighten a weak or forbidden transition, though not one that parity forbids. r²SCAN misplaces the f levels of Gd, so the transitions from or to them are unreliable.", "The onsets share the error of HSE06's gap. In our tests on 35 oxides of early transition metals to which it gave over 4 eV, HSE06's gap was always wider than the measured one, mostly an edge of absorption, by 1.0 eV on average.", "The remaining notes are on the crystal's structure and ground state.", "In a wide-gap oxide of Ti, V, Nb, Ta, Mo or W, the gap in r²SCAN is typically 0 to 15% below the measured edge of absorption, by our tests.", "r²SCAN can choose the wrong magnetic order, or give one to a crystal that really has none."], "caution": "The crystal's structure or ground state is in some doubt; see the notes after the results.", "values": {"refractive_index_at_long_wavelengths": 2.03, "electronic_permittivity": 4.12, "refractive_index_at_589_nm": 2.07, "refractive_index_at_589_nm_by_polarisation": {"along b": 2.04, "at 31° from a": 2.08, "at 11° from c": 2.11}, "birefringence_at_long_wavelengths": 0.063, "birefringence_at_589_nm": 0.069, "abbe_number": 34, "onset_of_direct_absorption_at_1_per_μm_eV": 5.47, "onset_above_band_gap_eV": 0.24, "onset_of_direct_absorption_at_10_per_μm_eV": 5.62, "direct_absorption_at_589_nm_per_μm": 0, "efficiency_of_an_ideal_solar_cell_0.5_μm_thick_by_direct_absorption_percent": 0.0}, "structure": {"cell": {"a": 7.67, "b": 11.437, "c": 11.44, "beta": 109.84}, "sites": [["Gd", "8f", 0.1779, 0.1267, 0.0933], ["W", "4e", 0, 0.8816, 0.25], ["W", "8f", 0.1564, 0.3574, 0.5516], ["O", "8f", 0.0132, 0.041, 0.891], ["O", "8f", 0.0722, 0.2986, 0.9587], ["O", "8f", 0.1125, 0.2128, 0.4228], ["O", "8f", 0.1382, 0.4665, 0.4412], ["O", "8f", 0.1967, 0.2081, 0.7798], ["O", "8f", 0.2253, 0.4301, 0.6985]], "relaxed_in": "r²SCAN", "starting_structure": "a calculated one from the Materials Project"}, "ground_state": {"method": "r²SCAN", "program": "dft", "energy_above_hull_meV_per_atom": 0, "magnetic_order": "ferromagnetic", "kind_of_order_is_decided_in_this_method": false}, "notes_on_the_results": {"notes": ["Every transition is moved up by 1.10 eV, which makes the least direct gap 5.30 eV, as in HSE06. The band gap in HSE06 is 5.23 eV, and without phonons nothing is absorbed between the two.", "The transition across r²SCAN's least direct gap, at Γ, is forbidden or nearly so: its Kane energy 2|p|²/m is under 0.01 eV. The first transition at that point whose mean Kane energy is 1 eV or more lies 0.42 eV higher.", "The polarisations' onsets lie close together: their spread, from where one reaches 1 per μm to where all do, is 0.05 eV.", "Up to 12 eV, the mean ε₂, smoothed by 0.1 eV, has peaks of 5.3 at 6.6 eV and 5.2 at 10.0 eV.", "The remaining notes are on the crystal's structure and ground state.", "Learned potentials relaxed some other structures of this formula and put them higher, and DFT didn't calculate them, so one may still be lower.", "The magnetic order is undecided, since the lowest states are too close to rank with confidence.", "The gap depends on the order: in r²SCAN and on the same k-points, another state, with opposed spins and no net moment, has a gap that is 0.05 eV wider."]}, "run_times": {"this_property": ["HSE06 single point with band energies (34 atoms, 12 k-points, bands at 4 k-points, spin-polarised): 47 s on 16 vCPUs (AMD EPYC).", "r²SCAN single point with independent-particle optics (34 atoms, 96 k-points, 48-point k-mesh for the optics, 343 bands, k·p interpolation between the k-points, spin-polarised): 2.9 min on 16 vCPUs (AMD EPYC).", "r²SCAN single point with independent-particle optics (34 atoms, 96 k-points, 1 k-point for the optics, 137 empty bands, spin-polarised): 2.3 min on 16 vCPUs (AMD EPYC).", "Together these used 96 vCPU-minutes."]}}